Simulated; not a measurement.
{"formula": "Sr3InO", "space_group": "Pm-3m", "property": "phonon-limited electrical resistivity", "method": {"name": "An attempt at harmonic phonons and their coupling to the electrons by linear response in r²SCAN, without spin–orbit coupling, and then at the Boltzmann equation, whose result our own script scales to the converged plasma energy", "program": "dft", "known_error": "In our tests it gave 0.35 to 1.6 times the measured resistivities of 37 compounds, and typically 0.85 times."}, "notes": ["The second relaxation and the linear response have no dispersion forces.", "The remaining notes are on the crystal's structure and ground state.", "r²SCAN+rVV10 can give a metal moments that are too large, or that the real one lacks, and can choose the wrong order."], "caution": "Some of these results are doubtful; see the notes after them.", "structure": {"cell": {"a": 5.178}, "sites": [["Sr", "3c", 0, 0.5, 0.5], ["In", "1a", 0, 0, 0], ["O", "1b", 0.5, 0.5, 0.5]], "relaxed_in": "r²SCAN+rVV10", "starting_structure": "a calculated one, made by putting other elements into a structure from the Materials Project or the Crystallography Open Database and relaxing it with the learned potential PET-OMat"}, "values": {"resistivity_300K_microohm_cm": null}, "ground_state": {"method": "r²SCAN+rVV10", "program": "dft", "energy_above_hull_meV_per_atom": 0, "magnetic_order": "antiferromagnetic"}, "notes_on_the_results": {"notes": ["No value is given. The ground state has moments, which a run in PBEsol didn't keep, and this calculation is of the crystal without them.", "The run's numbers follow all the same. They may be far off.", "The DFT code relaxed the crystal again in r²SCAN, where its volume is 1.4% larger. Linear response gave its harmonic phonons and their coupling to the electrons, on a mesh that stands for a supercell 16 Å wide. The electrons' smearing of 0.4 eV, with which the phonons were calculated, can hide a weak charge-density wave. For the sums over the Fermi surface, the phonons and their coupling were interpolated onto a much denser mesh.", "By the Boltzmann equation, phonons give a perfect crystal 64.5 μΩ cm at 300 K.", "Carriers, in r²SCAN: a plasma energy of 3.08 eV, 0.88 states per eV per atom at the Fermi level, and a root mean square speed of 0.34 × 10⁶ m/s. The density of states is averaged over much less than 0.1 eV, and a mean over that range differs from it.", "Scattering: λ = 0.43, and λ_tr = 0.53 with each collision counted by how much it turns the current. Half of λ_tr comes from phonons under 9.3 meV. The lifetime, by Drude's formula, is 7.98 fs.", "In μΩ cm, the resistivity is 1207 λ_tr over the square of the plasma energy in eV, times 0.98 for how fully 300 K excites the phonons, and times 0.97 for the rest: the current favours the states that scatter least, and the bands change within kT of the Fermi level. With only the temperature and the phonons' excitation changed, as in Ziman's formula, it rises by 0.344% per K at 300 K, and falls to 13.6 μΩ cm at 77 K, where that formula errs high. Half of the resistivity at 77 K comes from phonons under 9.2 meV.", "The mean free path, weighted by the current, is 4.43 nm. A square wire 8 nm wide along an edge of the cubic cell would have 75.1 μΩ cm, if its walls scatter every electron diffusely. Wires in other directions may differ: in our two tests on cubic metals, they gave up to 7% more in NiAl, and about twice as much in ReO₃.", "By Drude's formula, the resistivity is scaled from the plasma energy on the Fermi surface's mesh to the converged one. The mean free path isn't scaled, and its change with the mesh isn't given. With an eighth of the points on the mesh for the Fermi surface, the resistivity comes out 3% lower, and the wire's differs by 3%. The full mesh's density of states is within 3% of the converged one. The phonons' own mesh wasn't refined. The phonons were calculated directly at none of the wavevectors that would double the primitive cell, so an instability there could be missed.", "The remaining notes are on the crystal's structure and ground state.", "In its magnetic order, a distortion strains the crystal by up to 1.6% and shifts atoms by up to 0.01 Å, which is averaged out in the structure that is given."]}, "run_times": {"this_property": ["r²SCAN single point, 2 runs (5 atoms): 6 s (5×5×5 k-mesh) and 9 s (686 k-points) on 4 vCPUs (Intel Xeon).", "r²SCAN relaxation (5 atoms, 7×7×7 k-mesh, 4 steps): 14 s on 4 vCPUs (Intel Xeon).", "r²SCAN DFPT electron–phonon coupling with its ground state, Boltzmann resistivity and Eliashberg equations (5 atoms, 6×6×6 k-mesh, 3×3×3 q-mesh, 16×16×16 fine k- and q-mesh): 5.6 min on 16 vCPUs (Intel Xeon).", "Together these used 92 vCPU-minutes."]}}